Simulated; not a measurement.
{"material": "amorphous Ge₃₅S₆₅", "family": "infrared chalcogenide glasses", "design": {"base": "S", "second": "Ge", "second_percent": 35, "third": null, "third_percent": 0, "fourth": null, "fourth_percent": 0}, "nominal_atomic_percent": {"Ge": 35.0, "S": 65.0}, "method": "A learned potential (a NEP) cooled 6 melts of about 100 atoms (starting temperature 1200 K) at 0.7 K/ps, under 0.3 GPa, and another, PET-MAD, annealed them. r²SCAN+rVV10 then relaxed each glass's atoms and volume at 0 K. The melts were cooled under a load, which was chosen to bring six trial glasses near their measured densities. So fast a quench leaves more disorder than a real glass has, and the composition may really crystallise or unmix. VASP then calculated the cells in r²SCAN+rVV10 at one k-point, without spin. A cell counts as relaxed if no force is over 0.15 eV/Å. A learned potential proposes how the ions follow a strain or a field, and directions in which it slides are pinned. That can leave one cell's modulus a fifth too high. The moduli are Voigt's averages, an upper bound. Neighbours are counted within 0.4 Å of the sum of their covalent radii but not across four-membered rings, and their means are over the atoms. The mean bond length averages each kind of bond's median. The formation energy is from the elements' crystals and molecules, whose runs had their own cutoff and k-meshes, with no correction. The electrons' responses are plain r²SCAN's. The spectrum is of independent electrons on a finer mesh, with the empty bands raised by HSE06's shift. Tauc's line is fitted where α is 100,000 to 400,000 per cm. The index is at 1550 nm, from that spectrum alone. The index leaves out the defects' absorption, below the Tauc gap or under 0.25 eV in r²SCAN. A nearly gapless cell's index can be a fifth from the others'.", "check_against_measurements": {"summary": "Against measurements on chalcogenide films and glasses, this method's mean error, and its root-mean-square error in a change, were: density 3% low and 4% (32 cases, and 1 with no value); Young's modulus 14% low and 20% (32 cases); index 7% high and 11% (18 cases); dielectric constant κ 4% high and 24% (8 cases, and 2 with no value); Tauc gap 22% low and 29% (27 cases). Over amorphous materials of all sorts, they were 1% high and 2% for 50 bond lengths, and 1% high and 13% for 53 coordination numbers. Between like materials the Tauc gap did no better than predicting no change. There were too few cases to judge dielectric constant κ. No formation energy or thermal conductivity was compared.", "properties": {"density": {"bar": "met", "least_change_taken_as_resolved": "10%"}, "Young's modulus": {"bar": "missed, with an error in a change of 20%, against a bar of 13% and 44% for predicting no change", "least_change_taken_as_resolved": "22%"}, "refractive index": {"bar": "missed, with an error in a change of 11%, against a bar of 3.5% and 22% for predicting no change", "least_change_taken_as_resolved": "13%"}, "mean bond length": {"bar": "missed, with an error in a change of 2.7% among films, against a bar of 2% and 22% for predicting no change", "least_change_taken_as_resolved": "4%"}, "mean coordination number": {"bar": "missed, with an error in a change of 13% (15% among films), against a bar of 10% and 69% for predicting no change", "least_change_taken_as_resolved": "17%"}}, "failed": {"Tauc gap, between like materials": "an error in a change of 29%, against a bar of 9% and 24% for predicting no change"}}, "remarks": ["Tauc's line is fitted to the cells' mean r²SCAN spectrum of independent electrons, raised by that much, where α is 100,000 to 400,000 cm⁻¹."], "density_g_per_cm3": {"mean": 2.768, "standard_error": 0.025, "cells": 6}, "youngs_modulus_gpa": {"mean": 18.637, "standard_error": 0.744, "cells": 6}, "refractive_index": {"mean": 2.127, "standard_error": 0.016, "cells": 4}, "static_dielectric_constant": {"mean": 6.979, "standard_error": 0.119, "cells": 4}, "tauc_gap_ev": {"mean": 2.383, "standard_error": 0.079, "cells": 4}, "mean_coordination": {"mean": 2.667, "standard_error": 0.01, "cells": 6}, "mean_bond_length_angstrom": {"mean": 2.239, "standard_error": 0.001, "cells": 6}, "formation_energy_ev_per_atom": {"mean": -0.278, "standard_error": 0.004, "cells": 6}, "reuss_lower_bound_on_youngs_modulus_gpa": 15.748, "neighbours": {"Ge": {"Ge": {"number": 0.057, "median_distance_angstrom": 2.505}, "S": {"number": 3.762, "median_distance_angstrom": 2.238}}, "S": {"Ge": {"number": 2.026, "median_distance_angstrom": 2.238}, "S": {"number": 0.021, "median_distance_angstrom": 2.052}}}, "spectrum": {"note": "Near and below the gap it includes the defect states that so fast a quench leaves.", "photon_energy_ev": [1.4, 1.9, 2.4, 2.9, 3.4, 3.9, 4.4, 4.9, 5.4], "epsilon_2": [0.0, 0.0, 0.169, 0.477, 1.173, 2.43, 3.596, 3.885, 4.57]}, "notes_on_the_results": {"remarks": ["HSE06's highest filled and lowest empty levels at Γ, which may be a defect's, lie 2.03, 2.03, 2.30, 2.08 eV apart in the cells. It puts the six levels on each side of the gap 0.66 eV further apart, on average, than r²SCAN does.", "The cells' own indices are 2.141, 2.084, 2.125, 2.157, and those cells' mean density is 2.755 g/cm³."]}, "run_times": ["melt and quench on a learned NEP in LAMMPS, and an anneal on PET-MAD-S 1.6, 6 runs (100 atoms): 862 to 2,202 s each on 4 vCPUs (AMD EPYC, Intel Xeon).", "r²SCAN+rVV10 relaxation in VASP, 6 runs (100 atoms): 244 to 1,373 s each on 16 vCPUs (AMD EPYC, Intel Xeon).", "r²SCAN response to a field in VASP, 4 runs (100 atoms): 1,299 to 2,143 s each on 16 vCPUs (AMD EPYC, Intel Xeon).", "r²SCAN+rVV10 force constants in VASP, 4 runs (100 atoms): 427 to 1,240 s each on 16 vCPUs (AMD EPYC, Intel Xeon).", "r²SCAN+rVV10 elastic constants in VASP, 6 runs (100 atoms): 688 to 1,077 s each on 16 vCPUs (AMD EPYC, Intel Xeon).", "HSE06 levels in VASP, 4 runs (100 atoms): 141 to 526 s each on 16 vCPUs (AMD EPYC, Intel Xeon).", "r²SCAN optical spectrum in VASP, 4 runs (100 atoms): 365 to 1,320 s each on 16 vCPUs (AMD EPYC, Intel Xeon)."]}